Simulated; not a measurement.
{"material": "amorphous Si₅₄Ba₃₈Y₈ oxynitride with 44% N", "family": "silicate glasses and oxynitrides", "design": {"base": "Si", "second": "Y", "second_percent": 8, "third": "Ba", "third_percent": 38, "fourth": null, "fourth_percent": 0, "nitrogen": 44}, "nominal_atomic_percent": {"Ba": 16.56, "N": 24.83, "O": 31.6, "Si": 23.53, "Y": 3.49}, "method": "One cell of this glass, which learned potentials quenched from the melt and DFT then relaxed. One cell's values scatter about the glass's. Springs kept the hot anions from pairing. So fast a quench leaves more disorder than a real glass has, and the composition may really crystallise or unmix. VASP then calculated the cells in r²SCAN+rVV10 at one k-point, without spin. A cell counts as relaxed if no force is over 0.15 eV/Å. A learned potential proposes how the ions follow a strain or a field, and directions in which it slides are pinned. That can leave one cell's modulus a fifth too high. The moduli are Voigt's averages, an upper bound. Neighbours are counted within 1.32 times the cation's usual distance to its three nearest anions, and their means are over the cations. The mean bond length averages each kind of bond's median. The formation energy is from the elements' crystals and molecules, whose runs had their own cutoff and k-meshes, with no correction. The electrons' responses are plain r²SCAN's. The spectrum is of independent electrons on a finer mesh, with the empty bands raised by HSE06's shift. Tauc's line is fitted where α is 30,000 to 200,000 per cm, and no gap is given where it ends well below the cells' lowest transitions. The index is at 633 nm, from ε∞ in a finite field, with that spectrum's dispersion.", "check_against_measurements": {"summary": "Against measurements on dense films and bulk glasses of oxides and oxynitrides, this method's mean error, and its root-mean-square error in a change, were: density 1% low and 5% (45 cases); Young's modulus 18% low and 21% (29 cases); index 1% high and 3% (34 cases); dielectric constant κ 3% low and 37% (76 cases); Tauc gap 13% low and 23% (31 cases, and 1 with no value). Over amorphous materials of all sorts, they were 1% high and 2% for 50 bond lengths, and 1% high and 13% for 53 coordination numbers. No formation energy or thermal conductivity was compared.", "properties": {"density": {"bar": "met", "least_change_taken_as_resolved": "12%"}, "Young's modulus": {"bar": "missed, with an error in a change of 21% (23% among films), against a bar of 11% and 64% for predicting no change", "least_change_taken_as_resolved": "26%"}, "refractive index": {"bar": "missed, with an error in a change of 4.1% among films, against a bar of 3.5% and 19% for predicting no change", "least_change_taken_as_resolved": "7%"}, "dielectric constant κ": {"bar": "missed, with an error in a change of 37% (45% among films), against a bar of 15% and 90% for predicting no change", "least_change_taken_as_resolved": "45%"}, "Tauc gap": {"bar": "missed, with an error in a change of 23%, against a bar of 9% and 39% for predicting no change", "least_change_taken_as_resolved": "26%"}, "mean bond length": {"bar": "missed, with an error in a change of 2.7% among films, against a bar of 2% and 22% for predicting no change", "least_change_taken_as_resolved": "4%"}, "mean coordination number": {"bar": "missed, with an error in a change of 13% (15% among films), against a bar of 10% and 69% for predicting no change", "least_change_taken_as_resolved": "17%"}}}, "atoms_in_the_cell": {"Ba": 17, "N": 25, "O": 32, "Si": 24, "Y": 3}, "density_g_per_cm3": 4.464, "youngs_modulus_gpa": 83.766, "mean_coordination": 5.591, "mean_bond_length_angstrom": 2.36, "formation_energy_ev_per_atom": -2.358, "static_dielectric_constant": 13.716, "refractive_index": 1.918, "tauc_gap_ev": 3.812, "bulk_modulus_gpa": 70.045, "shear_modulus_gpa": 32.201, "electronic_dielectric_constant": 3.56, "hse06_gap_between_levels_at_gamma_ev": 3.584, "failures": [], "structure_from_the_learned_potential": {"cubic_cell_side_angstrom": 11.579, "positions_angstrom": {"Ba": [[3.631, 9.246, 10.744], [5.953, 1.953, 8.345], [7.89, 4.757, 0.584], [3.803, 7.429, 3.457], [9.475, 9.366, 11.207], [0.121, 0.623, 5.326], [9.65, 2.033, 10.513], [10.341, 7.929, 6.543], [2.089, 2.446, 8.848], [2.411, 6.962, 7.072], [2.094, 2.408, 1.174], [8.363, 2.161, 3.398], [0.648, 4.914, 4.19], [7.383, 7.487, 9.051], [5.94, 10.494, 2.481], [4.134, 0.911, 4.986], [7.546, 5.24, 5.241]], "N": [[9.93, 8.72, 2.429], [0.942, 0.668, 2.81], [9.83, 5.707, 2.418], [0.799, 9.391, 10.764], [3.98, 11.299, 7.442], [2.24, 11.207, 0.593], [8.377, 9.897, 4.772], [2.084, 10.02, 5.693], [0.388, 0.621, 10.107], [10.317, 3.054, 6.011], [8.351, 2.778, 8.04], [10.927, 6.89, 0.13], [1.322, 0.353, 7.564], [5.246, 8.739, 7.891], [6.651, 9.335, 11.266], [8.007, 7.269, 3.807], [10.953, 9.973, 8.428], [3.749, 4.846, 1.23], [3.544, 3.15, 3.555], [5.711, 8.718, 4.93], [1.694, 9.495, 2.92], [7.52, 7.686, 6.476], [6.563, 4.917, 8.287], [5.798, 2.9, 1.638], [4.978, 3.731, 6.146]], "O": [[10.221, 1.856, 1.714], [10.332, 1.015, 7.961], [3.893, 4.887, 8.441], [0.992, 5.265, 1.655], [5.074, 6.43, 6.552], [5.947, 6.605, 11.135], [11.108, 9.712, 4.7], [11.379, 3.846, 8.506], [0.092, 5.511, 6.513], [5.889, 0.461, 0.145], [4.361, 2.58, 10.789], [6.918, 2.749, 10.767], [8.173, 11.455, 10.477], [3.649, 11.43, 2.833], [2.105, 9.389, 8.405], [8.737, 0.86, 5.945], [2.473, 7.285, 0.841], [0.324, 7.443, 8.783], [9.278, 5.218, 7.363], [1.086, 7.596, 4.774], [5.778, 11.003, 9.333], [6.698, 11.004, 6.901], [5.326, 4.891, 3.601], [2.139, 5.153, 10.757], [11.096, 11.018, 0.831], [8.84, 5.03, 9.797], [7.94, 7.367, 1.077], [6.714, 0.477, 4.442], [9.857, 11.4, 3.151], [5.338, 8.163, 1.655], [10.73, 4.233, 0.142], [3.023, 5.394, 5.033]], "Si": [[0.591, 9.031, 9.12], [2.153, 11.045, 2.32], [5.72, 2.151, 0.109], [4.615, 3.895, 2.391], [11.002, 0.504, 2.103], [6.69, 10.932, 10.705], [0.832, 11.044, 11.257], [5.35, 10.41, 7.808], [6.426, 7.869, 0.539], [10.724, 4.34, 7.078], [5.136, 4.946, 7.353], [1.212, 9.204, 4.522], [2.348, 5.675, 0.736], [9.016, 7.257, 2.488], [7.597, 11.279, 5.554], [8.186, 4.417, 8.424], [4.136, 4.255, 4.743], [10.925, 5.536, 1.119], [9.787, 9.823, 3.692], [11.53, 0.008, 8.534], [7.416, 8.397, 4.879], [5.785, 7.971, 6.485], [2.402, 10.647, 7.231], [9.405, 1.988, 7.019]], "Y": [[11.261, 5.61, 9.94], [0.584, 8.416, 1.233], [4.552, 4.853, 10.563]]}}, "structure_relaxed_by_dft": {"cubic_cell_side_angstrom": 11.545, "positions_angstrom": {"Ba": [[3.652, 9.264, 10.704], [5.892, 1.934, 8.312], [7.87, 4.734, 0.597], [3.773, 7.39, 3.459], [9.463, 9.324, 11.21], [0.116, 0.643, 5.31], [9.634, 2.047, 10.475], [10.298, 7.884, 6.494], [2.132, 2.46, 8.805], [2.371, 6.952, 7.004], [1.985, 2.455, 1.08], [8.33, 2.169, 3.385], [0.655, 4.757, 4.154], [7.443, 7.434, 9.045], [5.937, 10.46, 2.478], [4.089, 0.876, 4.988], [7.513, 5.195, 5.242]], "N": [[9.895, 8.697, 2.411], [0.947, 0.695, 2.796], [9.798, 5.678, 2.412], [0.783, 9.375, 10.733], [3.986, 11.237, 7.453], [2.24, 11.205, 0.582], [8.343, 9.859, 4.748], [2.1, 9.977, 5.665], [0.411, 0.647, 10.062], [10.255, 3.062, 5.962], [8.291, 2.746, 7.993], [10.853, 6.883, 0.096], [1.347, 0.361, 7.513], [5.254, 8.677, 7.92], [6.641, 9.303, 11.25], [8.007, 7.227, 3.826], [10.935, 9.974, 8.381], [3.727, 4.834, 1.225], [3.485, 3.133, 3.542], [5.682, 8.677, 4.939], [1.67, 9.484, 2.892], [7.502, 7.637, 6.471], [6.521, 4.896, 8.288], [5.762, 2.91, 1.628], [4.915, 3.685, 6.161]], "O": [[10.188, 1.895, 1.725], [10.332, 1.05, 7.917], [3.85, 4.892, 8.435], [1.013, 5.46, 1.695], [5.049, 6.39, 6.522], [5.943, 6.579, 11.104], [11.077, 9.697, 4.688], [11.373, 3.839, 8.441], [0.054, 5.512, 6.431], [5.849, 0.456, 0.153], [4.297, 2.558, 10.766], [6.85, 2.76, 10.713], [8.181, 11.446, 10.54], [3.656, 11.37, 2.832], [2.099, 9.343, 8.374], [8.738, 0.839, 5.902], [2.56, 7.316, 0.733], [0.297, 7.421, 8.758], [9.235, 5.198, 7.368], [1.074, 7.568, 4.734], [5.819, 10.97, 9.308], [6.693, 10.962, 6.884], [5.279, 4.865, 3.618], [2.095, 5.128, 10.734], [11.056, 11.044, 0.805], [8.819, 4.931, 9.8], [7.913, 7.328, 1.094], [6.68, 0.49, 4.436], [9.826, 11.378, 3.134], [5.325, 8.124, 1.681], [10.848, 4.206, 0.179], [2.966, 5.341, 5.05]], "Si": [[0.581, 9.013, 9.089], [2.153, 11.033, 2.302], [5.67, 2.142, 0.112], [4.569, 3.876, 2.39], [10.969, 0.531, 2.098], [6.691, 10.902, 10.703], [0.834, 11.032, 11.217], [5.362, 10.351, 7.802], [6.407, 7.843, 0.552], [10.678, 4.338, 7.034], [5.096, 4.925, 7.345], [1.203, 9.179, 4.494], [2.372, 5.708, 0.717], [8.99, 7.23, 2.489], [7.58, 11.238, 5.53], [8.141, 4.372, 8.415], [4.089, 4.212, 4.748], [10.903, 5.551, 1.122], [9.754, 9.798, 3.674], [11.521, 0.036, 8.495], [7.387, 8.357, 4.876], [5.77, 7.928, 6.494], [2.413, 10.599, 7.209], [9.364, 1.982, 6.977]], "Y": [[11.292, 5.569, 9.913], [0.626, 8.344, 1.221], [4.577, 4.828, 10.529]]}}, "run_times": ["melt and quench on the learned potential PET-MAD-S 1.6 (with VASP's single points, to correct its pressure), 6 runs (99 to 103 atoms): 7,947 to 8,556 s each on 4 vCPUs (AMD EPYC).", "r²SCAN+rVV10 relaxation in VASP, 6 runs (99 to 103 atoms): 423 to 2,513 s each on 16 vCPUs (AMD EPYC, Intel Xeon).", "r²SCAN response to a field in VASP, 4 runs (99 to 103 atoms): 1,524 to 5,309 s each on 16 vCPUs (AMD EPYC).", "r²SCAN+rVV10 force constants in VASP, 4 runs (99 to 103 atoms): 535 to 720 s each on 16 vCPUs (AMD EPYC, Intel Xeon).", "r²SCAN+rVV10 elastic constants in VASP, 5 runs (99 to 103 atoms): 842 to 1,217 s each on 16 vCPUs (AMD EPYC, Intel Xeon).", "HSE06 levels in VASP, 4 runs (99 to 103 atoms): 263 to 359 s each on 16 vCPUs (AMD EPYC).", "r²SCAN optical spectrum in VASP, 4 runs (99 to 103 atoms): 824 to 1,383 s each on 16 vCPUs (AMD EPYC).", "r²SCAN+rVV10 elastic constants in VASP, with no result: 1,148 s on 16 vCPUs (AMD EPYC)."]}